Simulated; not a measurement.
{"formula": "Ta6Fe5Ru", "space_group": "Cmmm", "property": "Bader charges", "method": {"name": "r²SCAN, with Bader's analysis of the density", "program": "our DFT code", "known_error": "In our tests on over 100 crystals, our DFT code's and VASP's mean charges of an element differed by 0.01 e in the median, and by about 0.3 e at most, in perchlorates, where our DFT code's match a calculation with all the electrons."}, "notes": ["Sites are numbered by element in the order of the structure's list, and are given only where an element's atoms differ by 0.05 e or more.", "A Bader charge is not an oxidation state: in a salt it's usually smaller, and in an alloy it also counts how the atoms share the space.", "Our own script averages the atoms' charges, and gives any maximum of the density on a bond between two like atoms of a non-metal or metalloid to those atoms.", "Electrons between the atoms, as in an electride, count as an atom's unless the density has a maximum there.", "The values leave out spin–orbit coupling.", "The remaining notes are on the crystal's structure and ground state.", "r²SCAN puts the magnetic metals Cr, Fe and Co too low in energy beside many of their compounds, so one that has been made can seem unstable, most of all where that element is among its competing phases.", "r²SCAN can give a metal moments that are too large, or that the real one lacks, and can choose the wrong order."], "values": {"mean_charges_e": {"Ta": 0.89, "Fe": -0.76, "Ru": -1.51}, "charges_of_unlike_sites_e": {"Ta1": 0.92, "Ta2": 0.87, "Fe1": -0.72, "Fe2": -0.83, "Fe3": -0.7}, "mean_basin_volumes_Å3": {"Ta": 14.5, "Fe": 13.9, "Ru": 18.7}}, "structure": {"cell": {"a": 4.36, "b": 13.092, "c": 6.155}, "sites": [["Ta", "4k", 0, 0, 0.2446], ["Ta", "8n", 0, 0.3309, 0.2483], ["Fe", "2b", 0.5, 0, 0], ["Fe", "4i", 0, 0.1662, 0], ["Fe", "4j", 0, 0.1656, 0.5], ["Ru", "2c", 0.5, 0, 0.5]], "relaxed_in": "r²SCAN", "starting_structure": "a calculated one from the Alexandria database"}, "ground_state": {"method": "r²SCAN", "program": "our DFT code", "energy_above_hull_meV_per_atom": 46, "magnetic_order": "ferromagnetic"}, "run_times": {"this_property": ["Our DFT code, r²SCAN single point with Bader charges (12 atoms, 480 k-points, spin-polarised): 43 s on 16 vCPUs (AMD EPYC)."]}}